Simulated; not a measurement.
{"formula": "Rb3Co2PaO6", "space_group": "C2/m", "property": "refractive index and optical absorption", "method": {"name": "r²SCAN+U by independent particles, moved to HSE06's gap, without excitons, local fields, phonons or spin–orbit coupling", "program": "dft", "known_error": "We have no test on magnets, and in our tests on 54 other crystals with direct gaps over 1.2 eV, it missed the refractive index measured below the gap by 3% on average."}, "notes": ["In a magnet one shift for all transitions is crude, and those within an ion's own shell, which colour many such crystals, are missing. If p, d or f levels of Pa form a band edge, spin–orbit coupling mixes them, which can brighten a weak or forbidden transition, though not one that parity forbids, and can shrink the spread between polarisations. r²SCAN+U misplaces the f levels of Pa, so the transitions from or to them are unreliable.", "Spin–orbit coupling, which is left out, narrows the band gap by an estimated 0.10 eV, and may move the onsets by as much.", "The onsets share the error of HSE06's gap. In our tests on 44 magnetic insulators of 3d metals, HSE06 missed the measured gap, mostly an edge of absorption, by 0.7 eV on average, and was usually too wide.", "The remaining notes are on the crystal's structure and ground state.", "Few compounds of Pa have been made, so a missing competing phase is likelier than usual.", "In our tests on oxides, the gap in r²SCAN with a U missed measured ones by 0.5 eV on average, and was about as often too wide as too narrow.", "r²SCAN+U can choose the wrong magnetic order, or give one to a crystal that really has none."], "caution": "The crystal's structure or ground state is in some doubt; see the notes after the results.", "values": {"refractive_index_at_long_wavelengths": 1.92, "electronic_permittivity": 3.7, "refractive_index_at_589_nm": 1.96, "refractive_index_at_589_nm_by_polarisation": {"perpendicular to the ab plane": 1.9, "along b": 1.99, "along a": 1.99}, "birefringence_at_long_wavelengths": 0.079, "birefringence_at_589_nm": 0.088, "abbe_number": 35, "onset_of_direct_absorption_at_1_per_μm_eV": 4.35, "onset_above_band_gap_eV": 0.41, "onset_of_direct_absorption_at_10_per_μm_eV": 4.98, "direct_absorption_at_589_nm_per_μm": 0, "efficiency_of_an_ideal_solar_cell_0.5_μm_thick_by_direct_absorption_percent": 0.0}, "structure": {"cell": {"a": 5.702, "b": 9.924, "c": 6.705, "beta": 106.24}, "sites": [["Rb", "2a", 0, 0, 0], ["Rb", "4g", 0, 0.3266, 0], ["Co", "4h", 0, 0.1668, 0.5], ["Pa", "2d", 0, 0.5, 0.5], ["O", "4i", 0.2278, 0, 0.6762], ["O", "8j", 0.225, 0.3343, 0.6733]], "relaxed_in": "r²SCAN+U (U = 2.3 eV on Co)", "starting_structure": "a calculated one from the Alexandria database"}, "ground_state": {"method": "r²SCAN+U", "program": "dft", "energy_above_hull_meV_per_atom": 101, "magnetic_order": "ferromagnetic", "kind_of_order_is_decided_in_this_method": false}, "notes_on_the_results": {"notes": ["Every transition is moved up by 1.06 eV, which makes the least direct gap 3.98 eV, as in HSE06. The band gap in HSE06 is 3.94 eV, and without phonons nothing is absorbed between the two.", "The transition across r²SCAN+U's least direct gap, at Γ, is forbidden or nearly so: its Kane energy 2|p|²/m is under 0.01 eV. The first transition at that point whose mean Kane energy is 1 eV or more lies 2.09 eV higher.", "Direct absorption that is under 1 per μm, but can still matter in a thick piece, begins at the least direct gap of 3.98 eV.", "Some polarisation reaches 1 per μm at 4.32 eV, and at 4.56 eV all of them do, a spread of 0.23 eV. The first polarisation lies at 4° from a and the last nearly perpendicular to the ab plane, 79° apart. In between, the strongest absorption falls back to 1.9 per μm, at 4.56 eV.", "Up to 11 eV, the mean ε₂, smoothed by 0.1 eV, has peaks of 4.1 at 7.7 eV, 3.5 at 9.1 eV and 3.4 at 10.4 eV.", "The remaining notes are on the crystal's structure and ground state.", "The magnetic order is undecided, since the lowest states are too close to rank with confidence."]}, "run_times": {"this_property": ["HSE06 single point with band energies (12 atoms, 45 k-points, bands at 7 k-points, spin-polarised): 2.5 min on 16 vCPUs (Intel Xeon).", "r²SCAN+U single point with independent-particle optics, 2 runs (12 atoms, 240 k-points, spin-polarised): 50 s (1 k-point for the optics, 42 empty bands) and 12 min (61 empty bands, k·p interpolation between the k-points) on 16 vCPUs (Intel Xeon).", "Together these used 4.1 vCPU-hours."]}}